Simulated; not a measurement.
{"formula": "ZrIr", "space_group": "P2_1/m", "property": "electric field gradients and quadrupole couplings", "method": {"name": "r²SCAN", "program": "dft", "known_error": "These runs use's own PAW data, which differ from the ground state's."}, "notes": ["The gradients are for atoms at rest. Vzz is the tensor's principal value of largest size. A coupling is the size of eQVzz/h, for the isotope's tabulated quadrupole moment Q (Stone, IAEA, INDC(NDS)-0833, 2021).", "Spin–orbit coupling is left out, which can move the gradients at and beside Ir. In our tests it moved some heavy elements' by next to nothing, and Bi's in Bi₂Se₃ by over half."], "caution": "Some of these results are doubtful; see the notes after them.", "values": {"sites": {"Zr": {"Vzz_1e21_V_per_m2": 4.72, "asymmetry": 0.56, "isotope": "91Zr", "quadrupole_coupling_size_MHz": 20.1, "highest_NQR_line_MHz": 5.71}, "Ir": {"Vzz_1e21_V_per_m2": 8.1, "asymmetry": 0.31, "Vzz_axis": "at 88° to its shortest bond (to Zr)", "isotope": "191Ir", "quadrupole_coupling_size_MHz": 160, "highest_NQR_line_MHz": 81.2}}}, "structure": {"cell": {"a": 3.147, "b": 4.52, "c": 5.218, "beta": 102.51}, "sites": [["Zr", "2e", 0.1088, 0.25, 0.2817], ["Ir", "2e", 0.4292, 0.25, 0.8127]], "relaxed_in": "r²SCAN", "starting_structure": "a calculated one from the Alexandria database"}, "ground_state": {"method": "r²SCAN", "program": "dft", "energy_above_hull_meV_per_atom": 30, "magnetic_order": "none"}, "notes_on_the_results": {"notes": ["By Löwdin's projections in the DFT code, Ir's d orbitals hold 8.04 electrons, and dxy + dx²−y² − (dxz + dyz)/2 − dz² is +0.06, with z along the axis of Vzz. These counts move charge from anions to cations, so they compare only between sites with like neighbours, and to about 0.03 electron. A positive imbalance makes Vzz more positive, but uneven p orbitals, which aren't counted, often outweigh it.", "The gradient at Ir is less sure than the known error says.", "At Zr, a coarser mesh of k-points may change the gradient by up to a quarter, or by 0.04 × 10²¹ V/m² where it is small.", "The remaining notes are on the crystal's structure and ground state.", "The crystal lies 30 meV per atom above another structure of this formula, one from the Materials Project in space group Cmcm."]}, "run_times": {"this_property": ["r²SCAN single point with electric field gradients (4 atoms, 13,832 k-points): 2.0 min on 16 vCPUs (Intel Xeon).", "r²SCAN single point with electric field gradients on a coarser k-mesh as a check (4 atoms, 5,460 k-points): 1.9 min on 4 vCPUs (Intel Xeon).", "r²SCAN single point (4 atoms, 2,940 k-points): 22 s on 16 vCPUs (Intel Xeon).", "Together these used 46 vCPU-minutes."]}}